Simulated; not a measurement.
{"material": "In(101) on ZnF₂(100) (rutile structure)", "family": "metal films on oxides and halides", "design": {"metal": "In(101)", "substrate": "ZnF2(100)"}, "interface": "In(101) on ZnF₂(100) (rutile structure)", "metal_structure": "body-centred tetragonal", "model": "A clean film on a clean face, at 0 K. It is strained to a common cell with at least six of its atoms to a layer, and never to a smaller one or a multiple of that, even where the two lattices match, so it usually meets the face at many different sites. The work of adhesion is the work to part them, or twice the metal's surface energy if that is less. The contact angle follows from it by the Young–Dupré equation.", "method": "r²SCAN+rVV10 with PAW at 450 eV, in the DFT code. The learned potential PET-MAD searched for the face's reconstruction and the film's placing, and DFT relaxed the lowest that it found, with the ceramic's lower half held and the film's outer layers rigid. There is no dipole correction. Each material's crystal and surface energy, and an insulator's band edges, were calculated once beforehand, and aren't among this design's timed runs.", "check_against_measurements": {"summary": "The work of adhesion was compared with published wetting, mostly read at second hand (Harding 1970, Ogino 1973, Li 1992, Gladkikh 2015, and others). Nearly all is of liquid drops, whose works were divided by 0.78, the median ratio of the liquids' measured tensions to the calculated surface energies. On 46 pairs, changes were 0.73 J/m² off, against 0.84 for predicting none, but changes of substrate alone were no better than predicting none, and Fe, Co and Ni on silica came out about 1 J/m² too low. So the least change is supported only for a change of metal. A single contact angle, fitted to all pairs, does better, at 0.60. Pairs that reacted in the laboratory were left out, though some are allowed here, such as Ti on MgO. The angle was not scored, and the height and the barrier are unchecked. Three pairs that were found later, on Y₂O₃ and BaTiO₃, were missed by 0.4 to 0.6 J/m², and leave those figures nearly as they are. Only 16 of the listed crystals were compared, so the rest are unchecked, as are films of Sb, Bi and compounds.", "properties": {"work of adhesion": {"bar": "missed, with an error in a change of 0.73 J/m² where at most 0.45 was allowed, and 73% of signs right where 80% were needed", "least_change_taken_as_resolved": "0.8 J/m²"}}, "failed": {"a work of adhesion's change between two substrates": "an error in a change of 0.68 J/m², against a bar of 0.45 and 0.60 for predicting no change"}}, "warnings": ["A barrier below about 1 eV may be no barrier at all, since r²SCAN's Fermi level stops near its own conduction edge, which lies up to 0.8 eV below HSE06's."], "work_of_adhesion_J_per_m2": 0.36, "work_to_part_J_per_m2": 0.36, "work_to_part_before_sides_relax_J_per_m2": 0.4, "work_to_part_by_PET_MAD_J_per_m2": 0.36, "given_back_as_sides_relax_J_per_m2": {"film": 0.01, "ceramic": 0.02}, "contact_angle_degrees": 108, "metal_surface_energy_J_per_m2": 0.52, "ceramic_surface_energy_mean_of_both_faces_J_per_m2": 0.8, "first_layer_above_highest_ceramic_atom_angstrom": 2.57, "first_layer_to_nearest_ceramic_atom": {"In–F": {"least_angstrom": 2.63, "mean_angstrom": 3.06, "film_atoms": 11, "film_atoms_near_the_least": 4, "near_means_within_angstrom": 0.35}, "In–Zn": {"least_angstrom": 3.68, "mean_angstrom": 3.89, "film_atoms": 11, "film_atoms_near_the_least": 8, "near_means_within_angstrom": 0.35}}, "in_the_top_angstrom_of_a_cell_of_the_bare_face": "1 F and 1 Zn", "area_angstrom2": 102.2, "film_principal_strains": [0.0212, -0.042], "angle_as_laid_between_film_shortest_in_plane_bond_and_face_shortest_repeat_degrees": 24.3, "k_mesh": [5, 2, 1], "electron_barrier_with_HSE06_edges_eV": 0.46, "ceramic_HSE06_gap_on_its_mesh_eV": 6.19, "barrier_range_over_the_middle_atoms_eV": 0.1, "barrier_definition": "The bulk's HSE06 conduction edge, lined up on the electrostatic potential at the slab's middle atoms, less the slab's r²SCAN+rVV10 Fermi level. The range is the span of those atoms' line-ups. That span is between single sites of a thin, relaxed slab, and isn't the mean's error. In 173 test designs the innermost atoms alone moved the mean by at most about 0.25 eV.", "bulk_HSE06_and_r2SCAN_edges_seconds_on_16_CPUs": 20, "crystals": ["ZnF₂ is indexed in P42/mnm, with a = 4.683 Å, c = 3.118 Å, as DFT relaxed it. It started from the Crystallography Open Database's entry 2103615, which PET-MAD relaxed first."], "structure_relaxed_by_PET_MAD": {"cell_angstrom": [[-4.683, 3.118, 0.0], [-9.366, -15.592, 0.0], [0.0, 0.0, 31.068]], "elements": ["F", "F", "F", "F", "F", "F", "F", "Zn", "Zn", "Zn", "Zn", "Zn", "Zn", "Zn", "F", "F", "F", "F", "F", "F", "F", "F", "F", "F", "F", "F", "F", "F", "Zn", "Zn", "Zn", "Zn", "Zn", "Zn", "Zn", "F", "F", "F", "F", "F", "F", "F", "F", "F", "F", "F", "F", "F", "F", "Zn", "Zn", "Zn", "Zn", "Zn", "Zn", "Zn", "F", "F", "F", "F", "F", "F", "F", "F", "F", "F", "F", "F", "F", "F", "Zn", "Zn", "Zn", "Zn", "Zn", "Zn", "Zn", "F", "F", "F", "F", "F", "F", "F", "In", "In", "In", "In", "In", "In", "In", "In", "In", "In", "In", "In", "In", "In", "In", "In", "In", "In", "In", "In", "In", "In", "In", "In", "In", "In", "In", "In", "In", "In", "In", "In", "In", "In", "In", "In", "In", "In", "In", "In", "In", "In", "In", "In"], "positions_angstrom": [[-12.33, -12.477, 5.5], [-7.647, -12.477, 5.5], [-7.647, -6.24, 5.5], [-7.647, -9.359, 5.5], [-7.647, -3.122, 5.5], [-2.964, -0.004, 5.5], [-2.964, -3.122, 5.5], [-11.756, -10.918, 6.48], [-7.073, -10.918, 6.48], [-7.073, -4.681, 6.48], [-7.073, -7.799, 6.48], [-7.073, -1.563, 6.48], [-2.39, 1.556, 6.48], [-2.39, -1.563, 6.48], [-10.671, -12.475, 7.346], [-10.671, -9.356, 7.346], [-5.988, -6.238, 7.346], [-5.988, -9.356, 7.346], [-5.988, -3.12, 7.346], [-1.305, -0.001, 7.346], [-5.988, -0.001, 7.346], [-13.077, -10.915, 7.964], [-8.394, -10.915, 7.964], [-8.394, -4.678, 7.964], [-8.394, -7.797, 7.964], [-3.711, -4.678, 7.964], [-3.711, 1.558, 7.964], [-3.711, -1.56, 7.964], [-9.368, -12.474, 8.852], [-9.368, -9.356, 8.852], [-4.685, -6.237, 8.852], [-9.368, -6.237, 8.852], [-4.685, -3.119, 8.852], [-0.002, -0.0, 8.852], [-4.685, -0.0, 8.852], [-10.289, -10.914, 9.776], [-10.289, -7.796, 9.776], [-5.606, -4.678, 9.776], [-5.606, -7.796, 9.776], [-5.606, -1.559, 9.776], [-10.289, -14.033, 9.776], [-5.606, 1.559, 9.776], [-12.68, -12.472, 10.382], [-7.996, -12.479, 10.387], [-8.006, -6.23, 10.394], [-7.995, -9.355, 10.379], [-8.0, -3.122, 10.388], [-3.312, -0.001, 10.38], [-3.313, -3.116, 10.385], [-11.693, -10.917, 11.184], [-7.007, -10.918, 11.171], [-7.007, -4.673, 11.18], [-7.012, -7.796, 11.17], [-7.002, -1.556, 11.174], [-2.331, 1.56, 11.18], [-2.321, -1.556, 11.182], [-10.722, -12.471, 12.131], [-10.723, -9.353, 12.147], [-6.053, -6.239, 12.138], [-6.041, -9.354, 12.138], [-6.042, -3.124, 12.139], [-1.365, 0.004, 12.147], [-6.049, -0.001, 12.159], [-12.974, -10.923, 12.786], [-8.272, -10.915, 12.761], [-8.292, -4.669, 12.799], [-8.297, -7.803, 12.761], [-3.597, -4.685, 12.755], [-3.612, 1.566, 12.771], [-3.617, -1.546, 12.764], [-9.347, -12.466, 13.527], [-9.345, -9.364, 13.542], [-4.682, -6.232, 13.541], [-9.348, -6.236, 13.526], [-4.648, -3.13, 13.522], [-0.006, -0.0, 13.562], [-4.672, 0.003, 13.562], [-9.929, -10.91, 14.624], [-9.876, -7.783, 14.677], [-5.236, -4.685, 14.627], [-5.331, -7.806, 14.622], [-5.222, -1.599, 14.666], [-9.968, -14.001, 14.639], [-5.259, 1.554, 14.646], [-10.718, -4.77, 17.114], [-12.836, -7.342, 17.424], [-14.973, -9.97, 17.197], [-17.17, -12.443, 17.545], [-19.373, -14.897, 17.2], [-21.444, -17.551, 17.417], [-14.166, -4.531, 17.227], [-16.259, -7.102, 17.378], [-13.69, -12.768, 17.462], [-15.975, -15.23, 17.395], [-18.07, -17.769, 17.393], [-11.345, -6.679, 20.162], [-13.501, -9.23, 20.15], [-15.615, -11.753, 20.205], [-17.821, -14.346, 20.187], [-19.91, -16.883, 20.15], [-12.652, -3.865, 20.139], [-14.759, -6.39, 20.157], [-16.876, -8.928, 20.196], [-19.079, -11.493, 20.194], [-16.509, -17.176, 20.172], [-18.654, -19.741, 20.142], [-9.763, -5.939, 22.869], [-11.892, -8.49, 22.869], [-14.02, -11.042, 22.869], [-16.149, -13.593, 22.869], [-18.277, -16.145, 22.869], [-20.406, -18.696, 22.869], [-13.169, -5.656, 22.869], [-15.297, -8.207, 22.869], [-17.426, -10.758, 22.869], [-19.554, -13.31, 22.869], [-21.683, -15.861, 22.869], [-11.503, -4.973, 25.568], [-13.632, -7.524, 25.568], [-15.76, -10.076, 25.568], [-17.889, -12.627, 25.568], [-20.018, -15.179, 25.568], [-22.146, -17.73, 25.568], [-14.909, -4.69, 25.568], [-12.355, -10.359, 25.568], [-14.483, -12.911, 25.568], [-16.612, -15.462, 25.568], [-18.74, -18.014, 25.568]]}, "structure_relaxed_by_DFT": {"cell_angstrom": [[-4.683, 3.118, 0.0], [-9.366, -15.592, 0.0], [0.0, 0.0, 31.068]], "elements": ["F", "F", "F", "F", "F", "F", "F", "Zn", "Zn", "Zn", "Zn", "Zn", "Zn", "Zn", "F", "F", "F", "F", "F", "F", "F", "F", "F", "F", "F", "F", "F", "F", "Zn", "Zn", "Zn", "Zn", "Zn", "Zn", "Zn", "F", "F", "F", "F", "F", "F", "F", "F", "F", "F", "F", "F", "F", "F", "Zn", "Zn", "Zn", "Zn", "Zn", "Zn", "Zn", "F", "F", "F", "F", "F", "F", "F", "F", "F", "F", "F", "F", "F", "F", "Zn", "Zn", "Zn", "Zn", "Zn", "Zn", "Zn", "F", "F", "F", "F", "F", "F", "F", "In", "In", "In", "In", "In", "In", "In", "In", "In", "In", "In", "In", "In", "In", "In", "In", "In", "In", "In", "In", "In", "In", "In", "In", "In", "In", "In", "In", "In", "In", "In", "In", "In", "In", "In", "In", "In", "In", "In", "In", "In", "In", "In", "In"], "positions_angstrom": [[-12.33, -12.477, 5.5], [-7.647, -12.477, 5.5], [-7.647, -6.24, 5.5], [-7.647, -9.359, 5.5], [-7.647, -3.122, 5.5], [-2.964, -0.004, 5.5], [-2.964, -3.122, 5.5], [-11.756, -10.918, 6.48], [-7.073, -10.918, 6.48], [-7.073, -4.681, 6.48], [-7.073, -7.799, 6.48], [-7.073, -1.563, 6.48], [-2.39, 1.556, 6.48], [-2.39, -1.563, 6.48], [-10.671, -12.475, 7.346], [-10.671, -9.356, 7.346], [-5.988, -6.238, 7.346], [-5.988, -9.356, 7.346], [-5.988, -3.12, 7.346], [-1.305, -0.001, 7.346], [-5.988, -0.001, 7.346], [-13.077, -10.915, 7.964], [-8.394, -10.915, 7.964], [-8.394, -4.678, 7.964], [-8.394, -7.797, 7.964], [-3.711, -4.678, 7.964], [-3.711, 1.558, 7.964], [-3.711, -1.56, 7.964], [-9.368, -12.474, 8.852], [-9.368, -9.356, 8.852], [-4.685, -6.237, 8.852], [-9.368, -6.237, 8.852], [-4.685, -3.119, 8.852], [-0.002, -0.0, 8.852], [-4.685, -0.0, 8.852], [-10.289, -10.914, 9.776], [-10.289, -7.796, 9.776], [-5.606, -4.678, 9.776], [-5.606, -7.796, 9.776], [-5.606, -1.559, 9.776], [-10.289, -14.033, 9.776], [-5.606, 1.559, 9.776], [-12.659, -12.473, 10.323], [-7.975, -12.476, 10.327], [-7.979, -6.235, 10.329], [-7.973, -9.356, 10.322], [-7.978, -3.118, 10.326], [-3.29, -0.002, 10.322], [-3.29, -3.117, 10.326], [-11.702, -10.916, 11.224], [-7.018, -10.916, 11.217], [-7.022, -4.677, 11.22], [-7.016, -7.798, 11.218], [-7.017, -1.554, 11.22], [-2.345, 1.559, 11.219], [-2.329, -1.56, 11.225], [-10.696, -12.475, 12.056], [-10.699, -9.352, 12.071], [-6.02, -6.236, 12.066], [-6.013, -9.36, 12.065], [-6.018, -3.119, 12.052], [-1.338, 0.007, 12.067], [-6.012, -0.002, 12.08], [-12.979, -10.923, 12.778], [-8.28, -10.916, 12.78], [-8.296, -4.668, 12.79], [-8.295, -7.804, 12.766], [-3.604, -4.679, 12.778], [-3.612, 1.566, 12.783], [-3.609, -1.556, 12.77], [-9.391, -12.468, 13.56], [-9.391, -9.359, 13.578], [-4.724, -6.232, 13.586], [-9.38, -6.234, 13.56], [-4.71, -3.121, 13.548], [-0.049, 0.004, 13.584], [-4.706, 0.001, 13.6], [-10.157, -10.914, 14.473], [-10.086, -7.786, 14.529], [-5.478, -4.667, 14.472], [-5.506, -7.808, 14.479], [-5.428, -1.581, 14.508], [-10.129, -14.008, 14.508], [-5.466, 1.564, 14.499], [-10.832, -4.798, 17.028], [-12.952, -7.346, 17.053], [-15.157, -9.918, 17.192], [-17.241, -12.452, 16.995], [-19.398, -14.989, 17.231], [-21.456, -17.572, 16.906], [-14.264, -4.522, 17.175], [-16.418, -7.086, 16.999], [-13.852, -12.753, 17.248], [-16.022, -15.29, 17.119], [-18.074, -17.855, 17.1], [-11.512, -6.632, 19.881], [-13.589, -9.162, 19.87], [-15.797, -11.738, 19.875], [-17.853, -14.276, 19.888], [-20.054, -16.88, 19.826], [-12.744, -3.798, 19.882], [-14.918, -6.358, 19.83], [-17.019, -8.87, 19.928], [-19.155, -11.463, 19.86], [-16.635, -17.136, 19.904], [-18.721, -19.699, 19.822], [-9.673, -5.953, 22.597], [-11.801, -8.504, 22.597], [-13.93, -11.056, 22.597], [-16.058, -13.607, 22.597], [-18.187, -16.159, 22.597], [-20.316, -18.71, 22.597], [-13.078, -5.67, 22.597], [-15.207, -8.221, 22.597], [-17.336, -10.772, 22.597], [-19.464, -13.324, 22.597], [-21.593, -15.875, 22.597], [-11.413, -4.987, 25.296], [-13.542, -7.538, 25.296], [-15.67, -10.09, 25.296], [-17.799, -12.641, 25.296], [-19.927, -15.193, 25.296], [-22.056, -17.744, 25.296], [-14.819, -4.703, 25.296], [-12.264, -10.373, 25.296], [-14.393, -12.925, 25.296], [-16.522, -15.476, 25.296], [-18.65, -18.028, 25.296]]}, "run_times": ["search of a film's placings with PET-MAD (128 atoms): 49 s on 16 vCPUs (AMD EPYC).", "r²SCAN+rVV10 relaxation of a slab, 5 runs (44 to 128 atoms): 48 to 596 s each on 16 vCPUs (AMD EPYC).", "r²SCAN+rVV10 levels of a slab (128 atoms): 162 s on 16 vCPUs (Intel Xeon)."]}